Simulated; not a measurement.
{"formula": "NiSe2Br", "space_group": "C2/m", "property": "Bader charges", "method": {"name": "r²SCAN+rVV10, with Bader's analysis of the density", "program": "our DFT code", "known_error": "In our tests on over 100 crystals, our DFT code's and VASP's mean charges of an element differed by 0.01 e in the median, and by about 0.3 e at most, in perchlorates, where our DFT code's match a calculation with all the electrons."}, "notes": ["Sites are numbered by element in the order of the structure's list, and are given only where an element's atoms differ by 0.05 e or more.", "A Bader charge is not an oxidation state: in a salt it's usually smaller, and in an alloy it also counts how the atoms share the space.", "Our own script averages the atoms' charges, and gives any maximum of the density on a bond between two like atoms of a non-metal or metalloid to those atoms.", "Electrons between the atoms, as in an electride, count as an atom's unless the density has a maximum there."], "values": {"mean_charges_e": {"Ni": 0.55, "Se": -0.1, "Br": -0.34}, "charges_of_unlike_sites_e": {"Se1": -0.13, "Se2": -0.08}, "mean_basin_volumes_Å3": {"Ni": 10.2, "Se": 23.8, "Br": 32.1}}, "structure": {"cell": {"a": 12.481, "b": 3.518, "c": 9.785, "beta": 123.22}, "sites": [["Ni", "4i", 0.2245, 0, 0.1338], ["Se", "4i", 0.1429, 0, 0.856], ["Se", "4i", 0.4077, 0, 0.8644], ["Br", "4i", 0.3315, 0, 0.4204]], "relaxed_in": "r²SCAN+rVV10", "starting_structure": "a calculated one from the Open Quantum Materials Database"}, "ground_state": {"method": "r²SCAN+rVV10", "program": "our DFT code", "energy_above_hull_meV_per_atom": 97, "magnetic_order": "none"}, "notes_on_the_results": {"notes": ["The remaining notes are on the crystal's structure and ground state.", "The crystal's relaxation began in space group P-1 with 8 atoms in the primitive cell, and ended within 0.03 Å of the higher symmetry of space group C2/m."]}, "run_times": {"this_property": ["Our DFT code, r²SCAN+rVV10 single point with Bader charges (8 atoms, 528 k-points): 35 s on 16 vCPUs (Intel Xeon)."]}}